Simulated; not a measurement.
{"series": "Core levels of the products of the adsorption of fluorinating gases on bare NiAl(110)", "what_changes": "the gas", "about": "These values are gathered from the members' own records, and the series may have further members that aren't given here. A pair of members is compared in the methods that have both. The methods disagree on it if two put it in opposite orders, each by more than any stated margin, and it's otherwise too close to tell if one is within that margin. Signs are counted likewise. A percentage is null where the mean size is within the margin. Agreement between methods doesn't show that they're right.", "quantities": [{"quantity": "F 1s binding energy from the Fermi level, in eV", "methods_and_checks": ["Plane-wave PAW DFT in VASP 6.6.1, as the difference of total energies with and without a core hole, corrected on a surface for the hole's periodic images. Each functional takes the same structure, which r²SCAN+rVV10 in our DFT code relaxed, mostly from a learned potential's proposal. Each element's binding energies are tied to one measured line, so the functionals' agreement on their size shows little, and it's their changes between members that test them. The runs have a frozen core, and on our test molecules r²SCAN's 2p shifts of Al, Si, P and S were on average 6 to 7% larger than all-electron PySCF's, by up to 0.6 eV, and some metals' were off by as large a share or more. A small shift whose initial- and final-state parts nearly cancel can be off by a larger one. A member with unlike atoms of an element gives the sort that its note names. Unless the quantity names an element, that atom can be of another element from one member to the next, as the one that binds comes first. Outside metals each face has its own zero, its vacuum level, so a change of binding energy between faces includes that of their potentials, and spectra wouldn't show it as it stands. Members can differ in their site and coverage, and their own records have the known errors."], "members": [{"member": "F2", "note": "1s of F, bonded to 2 Al of the surface; its sort is unchecked against measurements", "r²SCAN": 684.95, "RPBE": 684.89, "PBEsol": 684.98}, {"member": "NF3", "note": "1s of F, bonded to 2 Al of the surface; its sort is unchecked against measurements", "r²SCAN": 685.11, "RPBE": 685.04, "PBEsol": 685.12}, {"member": "SF4", "note": "1s of F, bonded to Al and Ni of the surface; its sort is unchecked against measurements", "r²SCAN": 684.17, "RPBE": 684.13, "PBEsol": 684.23}, {"member": "SF6", "note": "1s of F, bonded to 2 Al of the surface; its sort is unchecked against measurements", "r²SCAN": 684.83, "RPBE": 684.76, "PBEsol": 684.85}, {"member": "ClF3", "note": "1s of F, bonded to 2 Al of the surface; its sort is unchecked against measurements", "r²SCAN": 685.33, "RPBE": 685.24, "PBEsol": 685.34}, {"member": "XeF2", "note": "1s of F, bonded to 2 Al of the surface; its sort is unchecked against measurements", "r²SCAN": 684.95, "RPBE": 684.88, "PBEsol": 684.96}], "agreement": {"margin": 0.1, "all methods": {"on_each_member's_sign": {"agree": 6, "disagree": 0}, "on_each_pair's_order": {"agree": 14, "disagree": 0, "too_close_to_tell": 1}}, "RPBE against r²SCAN": {"on_each_member's_sign": {"agree": 6, "disagree": 0}, "on_each_pair's_order": {"agree": 14, "disagree": 0, "too_close_to_tell": 1}, "mean_difference": -0.0667, "mean_absolute_difference_as_percent_of_the_mean_size": 0.0, "mean_absolute_difference_in_changes_between_members_as_percent_of_their_mean_size": 4.2}, "PBEsol against r²SCAN": {"on_each_member's_sign": {"agree": 6, "disagree": 0}, "on_each_pair's_order": {"agree": 14, "disagree": 0, "too_close_to_tell": 1}, "mean_difference": 0.0233, "mean_absolute_difference_as_percent_of_the_mean_size": 0.0, "mean_absolute_difference_in_changes_between_members_as_percent_of_their_mean_size": 4.8}}}, {"quantity": "shift of the named atom's line from the free molecule's, in eV", "methods_and_checks": ["Plane-wave PAW DFT in VASP 6.6.1, as the difference of total energies with and without a core hole, corrected on a surface for the hole's periodic images. Each functional takes the same structure, which r²SCAN+rVV10 in our DFT code relaxed, mostly from a learned potential's proposal. Each element's binding energies are tied to one measured line, so the functionals' agreement on their size shows little, and it's their changes between members that test them. The runs have a frozen core, and on our test molecules r²SCAN's 2p shifts of Al, Si, P and S were on average 6 to 7% larger than all-electron PySCF's, by up to 0.6 eV, and some metals' were off by as large a share or more. A small shift whose initial- and final-state parts nearly cancel can be off by a larger one. A member with unlike atoms of an element gives the sort that its note names. Unless the quantity names an element, that atom can be of another element from one member to the next, as the one that binds comes first. Outside metals each face has its own zero, its vacuum level, so a change of binding energy between faces includes that of their potentials, and spectra wouldn't show it as it stands. Members can differ in their site and coverage, and their own records have the known errors."], "members": [{"member": "F2", "note": "1s of F, bonded to 2 Al of the surface; counted from free F2's F bonded to F; its sort is unchecked against measurements", "r²SCAN": -6.97, "RPBE": -7.17, "PBEsol": -7.05}, {"member": "NF3", "note": "1s of F, bonded to 2 Al of the surface; counted from free NF3's F bonded to N; its sort is unchecked against measurements", "r²SCAN": -4.86, "RPBE": -4.94, "PBEsol": -4.84}, {"member": "SF4", "note": "2p3/2 of S, bonded to 2 Ni and 2 Al of the surface; counted from free SF4's S bonded to 4 F; its sort is unchecked against measurements", "r²SCAN": -11.22, "RPBE": -10.92, "PBEsol": -10.68}, {"member": "SF6", "note": "2p3/2 of S in F3S, bonded to 3 F, and to Ni of the surface; counted from free SF6's S bonded to 6 F; its sort is unchecked against measurements", "r²SCAN": -7.83, "RPBE": -7.71, "PBEsol": -7.52}, {"member": "ClF3", "note": "2p3/2 of Cl, bonded to 2 Ni and Al of the surface; counted from free ClF3's Cl bonded to 3 F; its sort is unchecked against measurements", "r²SCAN": -8.99, "RPBE": -8.86, "PBEsol": -8.7}, {"member": "XeF2", "note": "1s of F, bonded to 2 Al of the surface; counted from free XeF2's F bonded to Xe; its sort is unchecked against measurements", "r²SCAN": -1.57, "RPBE": -1.78, "PBEsol": -1.69}], "agreement": {"margin": 0.1, "all methods": {"on_each_member's_sign": {"agree": 6, "disagree": 0}, "on_each_pair's_order": {"agree": 15, "disagree": 0}}, "RPBE against r²SCAN": {"on_each_member's_sign": {"agree": 6, "disagree": 0}, "on_each_pair's_order": {"agree": 15, "disagree": 0}, "mean_difference": 0.01, "mean_absolute_difference_as_percent_of_the_mean_size": 2.5, "mean_absolute_difference_in_changes_between_members_as_percent_of_their_mean_size": 6.1}, "PBEsol against r²SCAN": {"on_each_member's_sign": {"agree": 6, "disagree": 0}, "on_each_pair's_order": {"agree": 15, "disagree": 0}, "mean_difference": 0.16, "mean_absolute_difference_as_percent_of_the_mean_size": 3.3, "mean_absolute_difference_in_changes_between_members_as_percent_of_their_mean_size": 7.7}}}, {"quantity": "shift from the substrate's own line, of a surface atom that the species has changed, in eV", "methods_and_checks": ["Plane-wave PAW DFT in VASP 6.6.1, as the difference of total energies with and without a core hole, corrected on a surface for the hole's periodic images. Each functional takes the same structure, which r²SCAN+rVV10 in our DFT code relaxed, mostly from a learned potential's proposal. Each element's binding energies are tied to one measured line, so the functionals' agreement on their size shows little, and it's their changes between members that test them. The runs have a frozen core, and on our test molecules r²SCAN's 2p shifts of Al, Si, P and S were on average 6 to 7% larger than all-electron PySCF's, by up to 0.6 eV, and some metals' were off by as large a share or more. A small shift whose initial- and final-state parts nearly cancel can be off by a larger one. A member with unlike atoms of an element gives the sort that its note names. Unless the quantity names an element, that atom can be of another element from one member to the next, as the one that binds comes first. Outside metals each face has its own zero, its vacuum level, so a change of binding energy between faces includes that of their potentials, and spectra wouldn't show it as it stands. Members can differ in their site and coverage, and their own records have the known errors."], "members": [{"member": "F2", "note": "2p3/2 of surface Al bonded to 6 Ni and 2 Al, and to 2 F of the species; its sort is unchecked against measurements", "r²SCAN": 1.2, "RPBE": 1.14, "PBEsol": 1.1}, {"member": "NF3", "note": "2p3/2 of surface Al bonded to 6 Ni and 2 Al, and to F and N of the species; its sort is unchecked against measurements", "r²SCAN": 0.72, "RPBE": 0.68, "PBEsol": 0.63}, {"member": "SF4", "note": "2p3/2 of surface Al bonded to 6 Ni and Al, and to 2 F of the species; its sort is unchecked against measurements", "r²SCAN": 0.96, "RPBE": 0.93, "PBEsol": 0.89}, {"member": "SF6", "note": "2p3/2 of surface Ni bonded to 6 Al and 3 Ni, and to S of the species; its sort is unchecked against measurements", "r²SCAN": 0.94, "RPBE": 0.86, "PBEsol": 0.83}, {"member": "ClF3", "note": "2p3/2 of surface Al bonded to 2 Ni and Al, and to 2 F and Cl of the species; its sort is unchecked against measurements", "r²SCAN": 1.19, "RPBE": 1.14, "PBEsol": 1.09}, {"member": "XeF2", "note": "2p3/2 of surface Al bonded to 6 Ni and 2 Al, and to 2 F of the species; its sort is unchecked against measurements", "r²SCAN": 1.2, "RPBE": 1.14, "PBEsol": 1.09}], "agreement": {"margin": 0.1, "all methods": {"on_each_member's_sign": {"agree": 6, "disagree": 0}, "on_each_pair's_order": {"agree": 11, "disagree": 0, "too_close_to_tell": 4}}, "RPBE against r²SCAN": {"on_each_member's_sign": {"agree": 6, "disagree": 0}, "on_each_pair's_order": {"agree": 11, "disagree": 0, "too_close_to_tell": 4}, "mean_difference": -0.0533, "mean_absolute_difference_as_percent_of_the_mean_size": 5.2, "mean_absolute_difference_in_changes_between_members_as_percent_of_their_mean_size": 9.4}, "PBEsol against r²SCAN": {"on_each_member's_sign": {"agree": 6, "disagree": 0}, "on_each_pair's_order": {"agree": 11, "disagree": 0, "too_close_to_tell": 4}, "mean_difference": -0.0967, "mean_absolute_difference_as_percent_of_the_mean_size": 9.3, "mean_absolute_difference_in_changes_between_members_as_percent_of_their_mean_size": 7.6}}}, {"quantity": "S 2p3/2 binding energy from the Fermi level, in eV", "methods_and_checks": ["Plane-wave PAW DFT in VASP 6.6.1, as the difference of total energies with and without a core hole, corrected on a surface for the hole's periodic images. Each functional takes the same structure, which r²SCAN+rVV10 in our DFT code relaxed, mostly from a learned potential's proposal. Each element's binding energies are tied to one measured line, so the functionals' agreement on their size shows little, and it's their changes between members that test them. The runs have a frozen core, and on our test molecules r²SCAN's 2p shifts of Al, Si, P and S were on average 6 to 7% larger than all-electron PySCF's, by up to 0.6 eV, and some metals' were off by as large a share or more. A small shift whose initial- and final-state parts nearly cancel can be off by a larger one. A member with unlike atoms of an element gives the sort that its note names. Unless the quantity names an element, that atom can be of another element from one member to the next, as the one that binds comes first. Outside metals each face has its own zero, its vacuum level, so a change of binding energy between faces includes that of their potentials, and spectra wouldn't show it as it stands. Members can differ in their site and coverage, and their own records have the known errors."], "members": [{"member": "SF4", "note": "2p3/2 of S, bonded to 2 Ni and 2 Al of the surface; its sort is unchecked against measurements", "r²SCAN": 161.35, "RPBE": 161.46, "PBEsol": 161.56}, {"member": "SF6", "note": "2p3/2 of S in F3S, bonded to 3 F, and to Ni of the surface; its sort is unchecked against measurements", "r²SCAN": 167.43, "RPBE": 167.23, "PBEsol": 167.24}], "agreement": {"margin": 0.1, "all methods": {"on_each_member's_sign": {"agree": 2, "disagree": 0}, "on_each_pair's_order": {"agree": 1, "disagree": 0}}, "RPBE against r²SCAN": {"on_each_member's_sign": {"agree": 2, "disagree": 0}, "on_each_pair's_order": {"agree": 1, "disagree": 0}, "mean_difference": -0.045, "mean_absolute_difference_as_percent_of_the_mean_size": 0.1, "mean_absolute_difference_in_changes_between_members_as_percent_of_their_mean_size": 5.1}, "PBEsol against r²SCAN": {"on_each_member's_sign": {"agree": 2, "disagree": 0}, "on_each_pair's_order": {"agree": 1, "disagree": 0}, "mean_difference": 0.01, "mean_absolute_difference_as_percent_of_the_mean_size": 0.1, "mean_absolute_difference_in_changes_between_members_as_percent_of_their_mean_size": 6.6}}}]}